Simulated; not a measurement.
{"formula": "PtCu2Au", "space_group": "P4/mmm", "property": "relaxed structure and formation energy", "method": {"name": "r²SCAN", "program": "dft", "known_error": "On alloys and other crystals with few anions or none in our tests, it missed measured formation enthalpies by 0.05 eV per atom and volumes by 1.5% on average. Its competing phases and elements may have used any of our builds. Put on one zero, their energies agreed within 0.13 meV per atom in nine of ten, but about one magnetic run in fifty ended in another state."}, "notes": ["A learned potential took the relaxation's first steps, and DFT finished it. No distortion of lower symmetry was looked for, except any that an order of spins or orbitals brings, so the crystal may be unstable against one.", "The values with spin–orbit coupling rest on a further run, with no atom moved. All the others leave it out.", "The hull is built from a list of measured and predicted phases of these elements, in the same method. Most of those were relaxed by a learned potential and then loosely by DFT, which in a few left the potential's cell as it was.", "In our tests the cohesive energies of 22 transition metals missed by 0.4 eV per atom on average, and a compound carries its elements' errors in proportion.", "The states at the Fermi level are averaged over about 0.1 eV.", "The formation energy is relative to fcc Pt, fcc Cu and fcc Au."], "values": {"formation_energy_eV_per_atom": -0.129, "energy_above_hull_meV_per_atom": 5, "cohesive_energy_eV_per_atom": 4.35, "band_gap_eV": 0.0, "states_at_fermi_level_per_eV_per_atom": 0.27, "unenhanced_sommerfeld_coefficient_mJ_per_K2_per_mol_of_atoms": 0.63, "density_g_per_cm3": 15.47, "volume_Å3_per_atom": 13.93, "magnetic_order": "none", "formation_energy_with_spin_orbit_eV_per_atom": -0.128, "band_gap_with_spin_orbit_eV": 0.0, "states_at_fermi_level_with_spin_orbit_per_eV_per_atom": 0.28, "dimensions_of_bonding": 3, "is_polar": false, "nearest_neighbours_Å": {"Cu–Au": 2.66, "Pt–Cu": 2.66}, "neighbours": {"Pt": "8 Cu at 2.66 Å and 4 Au at 2.82 Å [cuboctahedron]", "Cu": "4 Pt at 2.66 Å, 4 Au at 2.66 Å and 4 Cu at 2.82 Å [cuboctahedron]", "Au": "8 Cu at 2.66 Å and 4 Pt at 2.82 Å [cuboctahedron]"}, "shortest_distances_of_other_pairs_Å": {"Pt–Pt": 3.51, "Au–Au": 3.51}, "lowest_mixture_of_other_formulas": [{"formula": "PtCu3Au2", "space_group": "Cmmm", "share_of_atoms": 0.75, "formation_energy_eV_per_atom": -0.112, "structure_is_from": "Alexandria"}, {"formula": "PtCu", "space_group": "R-3m", "share_of_atoms": 0.25, "formation_energy_eV_per_atom": -0.184, "structure_is_from": "the Materials Project"}], "energy_above_that_mixture_meV_per_atom": 1}, "structure": {"cell": {"a": 3.983, "c": 3.513}, "sites": [["Pt", "1a", 0, 0, 0], ["Cu", "2e", 0, 0.5, 0.5], ["Au", "1c", 0.5, 0.5, 0]], "relaxed_in": "r²SCAN", "before_relaxation": {"source": "a calculated one from the Open Quantum Materials Database", "space_group": "P4/mmm", "cell": {"a": 3.976, "c": 3.619}, "sites": [["Pt", "1a", 0, 0, 0], ["Cu", "2e", 0, 0.5, 0.5], ["Au", "1c", 0.5, 0.5, 0]]}}, "notes_on_the_results": {"notes": ["The crystal lies 5 meV per atom above another structure of this formula, one from Alexandria in space group Cmmm. That structure has a formation energy of −0.135 eV per atom and 13.9 Å³ per atom, and is listed with 4 atoms in its primitive cell. On its own mesh of k-points, that structure's gap is zero in r²SCAN.", "No lower state came from starting with parallel spins."]}, "run_times": {"relaxation_and_ground_state": ["The learned potential PET-MAD, first guess at the structure, which DFT may not use (4 atoms): 9 s on 4 vCPUs (Intel Xeon).", "r²SCAN single point, 4 runs (4 atoms): from 6 s (588 k-points, light settings) to 11 s (588 k-points, spin-polarised, light settings) on 4 vCPUs (Intel Xeon), summing to 34 s.", "r²SCAN relaxation (4 atoms, 640 k-points, 7 steps): 11 s on 4 vCPUs (Intel Xeon).", "r²SCAN relaxation (4 atoms, 3,744 k-points, 5 steps): 11 s on 16 vCPUs (Intel Xeon).", "r²SCAN single point with band energies (4 atoms, 768 k-points, bands at 354 k-points): 13 s on 4 vCPUs (Intel Xeon).", "r²SCAN single point with density of states (4 atoms, 2,662 k-points): 26 s on 4 vCPUs (Intel Xeon).", "r²SCAN+SOC single point with density of states (4 atoms, 2,662 k-points): 36 s on 16 vCPUs (Intel Xeon).", "Together these used 19 vCPU-minutes."]}}